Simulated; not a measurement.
{"formula": "SrNiSn", "space_group": "C2/m", "property": "orbital make-up of the electronic states", "method": {"name": "r²SCAN, with Löwdin's projections of the states", "program": "our DFT code", "known_error": "In our tests on 61 crystals, our DFT code and VASP agreed within 0.05 eV on a centre and 1 point on a share nine times in ten, but another choice of orbitals often changes a share by 10 to 60% of itself, and typically moves a centre by 0.1 eV, or by 0.3 for an early metal's d and 0.7 for a metal's p."}, "notes": ["Our DFT code projects the states on free atoms' orbitals, made orthogonal by Löwdin's method, and our own script averages over energy, so counts and shares are approximate.", "A shell's centre is the mean energy of the middle 80% of its filled states, over all its element's atoms, and its marks are the means around their 10% and 90% points. Its count includes its share of the bonds, so a formally empty shell has one too.", "Energies are from the Fermi level, and states are counted down to −12 eV, or −17 for Sn 5s and Sn 5p. A shell may have gaps between its marks, so its centre is a mean and needn't be a level. Weight in a distant band can pull a mark far out, and the centre too.", "Densities of states are of both spins, and are converged to about 5%, except beside narrow peaks and in dips. Those at the Fermi level are averaged over about 0.1 eV, so beside a steep edge they take in its tail.", "The rest of the states lies in shells that aren't named, such as most elements' outer s, or in no orbital, as between the atoms. Most metals' empty p shells aren't projected on, so their neighbours' counts and shares take in part of that weight.", "The empty d shell of Sr is projected on for the shares, and not for the counts.", "The d shell of Sr is wide enough to take in part of the neighbours' states, so its weight at the Fermi level can be too high.", "These states are calculated without spin–orbit coupling, which would split Sn 5p."], "values": {"filled_shells": {"Ni 3d": {"electrons_per_atom": 9.0, "centre_eV": -1.74, "lower_mark_eV": -2.8, "upper_mark_eV": -0.9}, "Sn 5s": {"electrons_per_atom": 1.6, "centre_eV": -7.56, "lower_mark_eV": -8.7, "upper_mark_eV": -3.8}, "Sn 5p": {"electrons_per_atom": 3.5, "centre_eV": -2.43, "lower_mark_eV": -4.1, "upper_mark_eV": -0.7}}, "states_at_the_fermi_level_per_eV_per_atom": 0.61, "mean_states_per_eV_per_atom_in_ranges_from_the_fermi_level": {"−1.5 to 0 eV": 1.04, "−0.3 to 0 eV": 0.44, "0 to 0.3 eV": 0.6, "0 to 1.5 eV": 0.52}, "shares_at_the_fermi_level_percent": {"Ni 3d": 35, "Sn 5p": 29, "Sr 4d": 22, "Sn 5s": 2, "the rest": 11}, "states_at_the_fermi_level_per_eV_per_atom_of_its_element": {"Sr 4d": 0.4, "Ni 3d": 0.64, "Sn 5s": 0.044, "Sn 5p": 0.53}}, "structure": {"cell": {"a": 12.326, "b": 4.4, "c": 5.682, "beta": 101.77}, "sites": [["Sr", "4i", 0.1153, 0, 0.3189], ["Ni", "4i", 0.2075, 0, 0.8871], ["Sn", "4i", 0.3912, 0, 0.1813]], "relaxed_in": "r²SCAN", "starting_structure": "a calculated one from the Open Quantum Materials Database"}, "ground_state": {"method": "r²SCAN", "program": "our DFT code", "energy_above_hull_meV_per_atom": 50, "magnetic_order": "none"}, "notes_on_the_results": {"notes": ["Within 1.5 eV of the Fermi level the density of states, per eV and atom and averaged over about 0.1 eV, is highest (2.83) at the lower end of that range. Within 1.5 eV of the Fermi level it is lowest (0.32) at −0.30 eV.", "The remaining notes are on the crystal's structure and ground state.", "Another structure of this formula, one from OQMD in space group P2_1/c, lies 10 meV per atom below the crystal."]}, "run_times": {"this_property": ["Our DFT code, r²SCAN single point with density of states, 2 runs (6 atoms, 567 k-points, 3,072-point k-mesh for the density of states): 51 to 52 s each on 16 vCPUs (AMD EPYC).", "Of these, the runs added for the analysis of the shells (methods run: r²SCAN) used 14 vCPU-minutes.", "Of these, the runs added for the analysis of the Fermi level (methods run: r²SCAN) used 14 vCPU-minutes.", "A calculation may also rest on runs that weren't added for it."]}}